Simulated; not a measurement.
{"formula": "C6H11Cl5OZr", "space_group": "P-1", "property": "relaxed structure and formation energy", "method": {"name": "r²SCAN+rVV10", "program": "dft", "known_error": "On molecular and organic crystals with hydrogen in our tests, none with a Hubbard U, it put 14 formation energies 0.1 eV per atom below their measured enthalpies, and made volumes 5% too small, on average. Its competing phases and elements may have used any of our builds. Put on one zero, their energies agreed within 0.13 meV per atom in nine of ten, but about one magnetic run in fifty ended in another state."}, "notes": ["The hull is built from a list of measured and predicted phases of these elements, in the same method. Most of those were relaxed by a learned potential and then loosely by DFT, which in a few left the potential's cell as it was.", "In our tests the cohesive energies of 22 transition metals missed by 0.4 eV per atom on average, and a compound carries its elements' errors in proportion.", "The formation energy leaves out zero-point energy, which matters with so much hydrogen.", "The cohesive energy is relative to free atoms, and not to free molecules.", "An organic compound can lie far above the hull and still keep, since its bonds change only over high barriers.", "The groups are judged by their atoms' distances, and leave out bonds to metals.", "A label such as H1 counts that element's sites, in the structure's order.", "Our list of phases has no other structure of this formula, so none was compared.", "In a crystal of molecules, the gap in r²SCAN+rVV10 was typically 35 to 45% narrower than by G₀W₀ in our tests."], "values": {"formation_energy_eV_per_atom": -0.69, "energy_above_hull_meV_per_atom": 69, "cohesive_energy_eV_per_atom": 4.33, "band_gap_eV": 3.79, "gap_is_direct": false, "least_direct_gap_eV": 3.84, "density_g_per_cm3": 1.92, "volume_Å3_per_atom": 13.24, "magnetic_order": "none", "covalent_groups_of_non_metals_per_formula_unit": {"C6H11ClO": 1}, "dimensions_of_bonding": 0, "is_polar": false, "nearest_neighbours_Å": {"H–C": 1.09, "C–O": 1.22, "C–C": 1.47, "C–Cl": 1.74, "Zr–O": 2.2, "Zr–Cl": 2.36}, "neighbours": {"Zr": "1 O at 2.20 Å and 5 Cl at 2.36 to 2.60 Å [ZrOCl₅ octahedron, uneven bonds, angles 80 to 100°]", "H1, H2, H3, H4, H5, H6, H7, H8, H9, H10 and H11": "1 C at 1.09 Å", "C1": "1 O at 1.22 Å, 1 C at 1.47 Å (O–C–C 123°) and 1 Cl at 1.74 Å", "C2, C3 and C6": "3 H at 1.09 Å and 1 C at 1.53 Å", "C4": "2 H at 1.09 Å (110° apart) and 2 C at 1.47 and 1.57 Å (C–C–C 113°)", "C5": "4 C (3 at 1.53 and 1 at 1.57 Å)", "O": "1 C at 1.22 Å and 1 Zr at 2.20 Å (C–O–Zr 162°)", "Cl1": "1 C at 1.74 Å", "Cl2, Cl4 and Cl5": "1 Zr at 2.36 to 2.38 Å", "Cl3": "2 Zr at 2.59 and 2.60 Å (100° apart)"}, "shortest_distances_of_other_pairs_Å": {"Zr–Zr": 3.97}, "lowest_mixture_of_other_formulas": [{"formula": "CH4", "space_group": "I-43m", "share_of_atoms": 0.417, "formation_energy_eV_per_atom": -0.258, "structure_is_from": "the Materials Project"}, {"formula": "ZrCl4", "space_group": "P2/c", "share_of_atoms": 0.208, "formation_energy_eV_per_atom": -2.161, "structure_is_from": "the Materials Project"}, {"formula": "(H3O)Cl", "space_group": "R3m", "share_of_atoms": 0.208, "formation_energy_eV_per_atom": -0.969, "structure_is_from": "the Materials Project"}, {"formula": "C", "share_of_atoms": 0.167}], "energy_above_that_mixture_meV_per_atom": 69}, "measured": ["Measured at 123 K: a = 6.474 Å, b = 8.831 Å, c = 12.199 Å, α = 75.98°, β = 86.42° and γ = 76.95° (Journal of Organic Chemistry, 2005; COD 4020233). The relaxed volume is 3.6% smaller. In the measured cell, the relaxed fractional coordinates put every atom but H within 0.10 Å of its measured place, and every H within 0.20 Å. A measured place of H is often rough, above all where it was found with X-rays, which hardly see H and put it too near the atom that it is bonded to.", "Measured: volume 13.73 Å³/atom (123 K, diffraction)."], "structure": {"cell": {"a": 6.339, "b": 8.765, "c": 12.04, "alpha": 76.66, "beta": 86.94, "gamma": 77.48}, "sites": [["Zr", "2i", 0.1299, 0.3853, 0.1509], ["H", "2i", 0.0854, 0.4059, 0.5859], ["H", "2i", 0.1152, 0.1075, 0.6149], ["H", "2i", 0.2826, 0.404, 0.4773], ["H", "2i", 0.3078, 0.1037, 0.5044], ["H", "2i", 0.2877, 0.9147, 0.3588], ["H", "2i", 0.316, 0.4854, 0.5953], ["H", "2i", 0.309, 0.7046, 0.3807], ["H", "2i", 0.3696, 0.9745, 0.6405], ["H", "2i", 0.3606, 0.7882, 0.4944], ["H", "2i", 0.435, 0.0787, 0.8036], ["H", "2i", 0.4727, 0.2797, 0.7853], ["C", "2i", 0.1542, 0.2593, 0.8059], ["C", "2i", 0.2591, 0.3898, 0.5693], ["C", "2i", 0.2877, 0.0946, 0.5962], ["C", "2i", 0.3728, 0.2041, 0.7631], ["C", "2i", 0.3812, 0.2239, 0.6297], ["C", "2i", 0.3791, 0.7973, 0.4025], ["O", "2i", 0.0802, 0.3986, 0.8093], ["Cl", "2i", 0.0074, 0.8809, 0.1529], ["Cl", "2i", 0.0158, 0.7742, 0.691], ["Cl", "2i", 0.2008, 0.5993, 0.9715], ["Cl", "2i", 0.3386, 0.1793, 0.0673], ["Cl", "2i", 0.4116, 0.4351, 0.2503]], "relaxed_in": "r²SCAN+rVV10", "before_relaxation": {"source": "a measured one from the Crystallography Open Database", "space_group": "P-1", "cell": {"a": 6.474, "b": 8.831, "c": 12.199, "alpha": 75.98, "beta": 86.42, "gamma": 76.95}, "sites": [["Zr", "2i", 0.128, 0.3858, 0.1496], ["H", "2i", 0.1107, 0.406, 0.5863], ["H", "2i", 0.1285, 0.1178, 0.6187], ["H", "2i", 0.2918, 0.4076, 0.4908], ["H", "2i", 0.2995, 0.1071, 0.5187], ["H", "2i", 0.3149, 0.909, 0.3592], ["H", "2i", 0.3164, 0.4716, 0.6003], ["H", "2i", 0.3258, 0.7215, 0.379], ["H", "2i", 0.3512, 0.9925, 0.6417], ["H", "2i", 0.3728, 0.793, 0.4812], ["H", "2i", 0.4191, 0.0916, 0.8007], ["H", "2i", 0.4635, 0.2667, 0.7841], ["C", "2i", 0.1522, 0.2614, 0.8071], ["C", "2i", 0.2637, 0.3924, 0.5722], ["C", "2i", 0.2802, 0.0993, 0.6001], ["C", "2i", 0.367, 0.2058, 0.7635], ["C", "2i", 0.3759, 0.225, 0.6329], ["C", "2i", 0.3881, 0.8021, 0.3995], ["O", "2i", 0.0824, 0.399, 0.8119], ["Cl", "2i", 0.0061, 0.8753, 0.1514], ["Cl", "2i", 0.0182, 0.7711, 0.6953], ["Cl", "2i", 0.1953, 0.5958, 0.9704], ["Cl", "2i", 0.3322, 0.1801, 0.0707], ["Cl", "2i", 0.3991, 0.4361, 0.2462]]}}, "notes_on_the_results": {"notes": ["DFT reaches this structure both by itself and after a learned potential has taken the relaxation's first steps. No distortion of lower symmetry was looked for, except any that an order of spins or orbitals brings, so the crystal may be unstable against one.", "Through its 1 O and 5 Cl, Zr shares an edge with 1 Zr. That count leaves out C.", "The strongest bonds, judged by their lengths, form separate Zr₂H₂₂C₁₂O₂Cl₁₀ groups, and the shortest contact between those is H–H at 2.46 Å. Between atoms other than H it is C–Cl at 3.55 Å.", "The formation energy is relative to ω-Zr (lower in r²SCAN+rVV10 than its usual form), H₂ molecules, graphite, O₂ molecules and Cl₂ molecules.", "No moments survive from a start with parallel spins.", "The band gap is indirect, from the zone-boundary point k = (0.5, 0.5, 0.5) to a point near k = (−0.34, 0.21, 0.53). The least direct gap lies at a point near k = (−0.39, 0.34, 0.53). Here k is in the reciprocal axes of the conventional cell."]}, "run_times": {"relaxation_and_ground_state": ["The learned potential PET-MAD, first guess at the structure, which DFT may not use (48 atoms): 35 s on 4 vCPUs (AMD EPYC).", "r²SCAN+rVV10 single point, 2 runs (48 atoms, 18 k-points, spin-polarised): 13 to 21 s each on 16 vCPUs (AMD EPYC).", "r²SCAN+rVV10 relaxation, 4 runs (48 atoms): from 11 s (18 k-points, 2 steps) to 37 s (18 k-points, 13 steps) on 16 vCPUs (AMD EPYC), summing to 92 s.", "r²SCAN+rVV10 single point with band energies, 3 runs (48 atoms, 18 k-points): from 11 s (bands at 15 k-points) to 29 s (bands at 111 k-points) on 16 vCPUs (AMD EPYC), summing to 56 s.", "Together these used 51 vCPU-minutes."]}}